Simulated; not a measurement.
{"formula": "Ca5Te4Se", "space_group": "Immm", "property": "Seebeck coefficient against doping and temperature", "of": {"carriers": "holes"}, "method": {"name": "Boltzmann equation at a constant relaxation time, on HSE06's bands with spin–orbit coupling, as our own script fitted them to its levels and r²SCAN's", "program": "The DFT code and BoltzTraP2 26.3.1", "known_error": "In our only tests with gaps over 1 eV in r²SCAN, on three oxides and TiCoSb, whose gaps reach 2.2 eV, it fell short of all 14 measured coefficients, typically by a third. Our checks add no k-points between the lines that a note describes, so a value can occasionally be off by several times what they show, above all where many bands cross near an edge, as in a supercell."}, "notes": ["Each mass is that of one parabolic band with as many holes and the same conductivity or Seebeck coefficient.", "The values without an axis are for grains of all orientations side by side.", "While one sign of carrier conducts, the coefficient depends on how the relaxation time changes with energy, and not on its length. The second set of values has scattering in proportion to the density of states, which in doped crystals missed measurements by more, nearly always falling short, and sometimes had the wrong sign.", "Doping only moves the Fermi level in the static crystal's bands, which is crude at 10²¹ per cm³. Phonon drag and polarons are left out, and whether the crystal can be so doped or so heated isn't calculated.", "The remaining notes are on the crystal's structure and ground state.", "The gap in r²SCAN+rVV10 is typically 20 to 30% too narrow, by our tests.", "With spin–orbit coupling a gap in r²SCAN+rVV10 is usually too narrow, so it needn't be nearer the real one than the gap without."], "structure": {"cell": {"a": 4.417, "b": 6.276, "c": 22.169}, "sites": [["Ca", "2a", 0, 0, 0], ["Ca", "4i", 0, 0, 0.2018], ["Ca", "4i", 0, 0, 0.4077], ["Te", "4j", 0.5, 0, 0.0995], ["Te", "4j", 0.5, 0, 0.3034], ["Se", "2d", 0.5, 0, 0.5]], "relaxed_in": "r²SCAN+rVV10", "starting_structure": "a calculated one from the Alexandria database"}, "values": {"net_doping_per_cm3": [1e+18, 1e+19, 1e+20, 1e+21], "seebeck_coefficient_microvolt_per_K": {"300 K": [388, 206, 92, 20], "600 K": [516, 323, 158, 40], "900 K": [584, 388, 204, 62]}, "seebeck_coefficient_with_scattering_by_density_of_states_microvolt_per_K": {"300 K": [313, 131, 41, 6], "600 K": [423, 232, 86, 10], "900 K": [494, 299, 129, 18]}, "seebeck_coefficient_by_axis_microvolt_per_K": {"a": {"300 K": [377, 193, 81, 22], "600 K": [500, 308, 150, 46], "900 K": [575, 379, 201, 70]}, "b": {"300 K": [394, 215, 100, 22], "600 K": [530, 337, 170, 46], "900 K": [599, 402, 217, 70]}, "c": {"300 K": [405, 225, 99, 10], "600 K": [528, 333, 155, 17], "900 K": [580, 382, 192, 30]}}, "conductivity_over_relaxation_time_1e18_per_ohm_m_s": {"300 K": [0.063, 0.59, 4.9, 32], "600 K": [0.052, 0.51, 4.6, 31], "900 K": [0.046, 0.45, 4.3, 30]}, "conductivity_over_relaxation_time_by_axis_1e18_per_ohm_m_s": {"a": {"300 K": [0.097, 0.89, 6.1, 40], "600 K": [0.071, 0.69, 5.7, 39], "900 K": [0.059, 0.58, 5.3, 38]}, "b": {"300 K": [0.052, 0.49, 4.6, 37], "600 K": [0.047, 0.46, 4.5, 36], "900 K": [0.044, 0.44, 4.3, 34]}, "c": {"300 K": [0.04, 0.4, 4.0, 19], "600 K": [0.038, 0.38, 3.7, 18], "900 K": [0.035, 0.34, 3.2, 17]}}, "undoped_seebeck_coefficient_microvolt_per_K": {"900 K": -302}, "undoped_seebeck_coefficient_with_scattering_by_density_of_states_microvolt_per_K": {"900 K": 65}, "undoped_seebeck_coefficient_by_axis_microvolt_per_K": {"a": {"900 K": -178}, "b": {"900 K": -364}, "c": {"900 K": -396}}, "undoped_conductivity_over_relaxation_time_1e18_per_ohm_m_s": {"900 K": 2e-05}, "undoped_conductivity_over_relaxation_time_by_axis_1e18_per_ohm_m_s": {"a": {"900 K": 2.2e-05}, "b": {"900 K": 2e-05}, "c": {"900 K": 1.6e-05}}, "undoped_carriers_of_each_sign_per_cm3": {"900 K": 170000000000000.0}, "fermi_level_below_the_valence_band_top_eV": {"300 K": [-0.05, 0.02, 0.14, 0.44], "600 K": [-0.17, -0.04, 0.11, 0.43], "900 K": [-0.32, -0.14, 0.07, 0.42]}, "conductivity_mass_in_electron_masses": {"300 K": [0.45, 0.47, 0.58, 0.88], "600 K": [0.54, 0.55, 0.61, 0.91], "900 K": [0.61, 0.62, 0.66, 0.95]}, "seebeck_mass_in_electron_masses": {"300 K": [0.44, 0.47, 0.7, 0.65], "600 K": [0.59, 0.61, 0.71, 0.68], "900 K": [0.67, 0.68, 0.72, 0.71]}, "highest_power_factor_over_relaxation_time_1e10_W_per_m_K2_s": {"300 K": 4.2, "600 K": 12, "900 K": 20}, "doping_at_that_power_factor_per_cm3": {"300 K": 1e+20, "600 K": 2e+20, "900 K": 2e+20}, "seebeck_coefficient_at_that_power_factor_microvolt_per_K": {"300 K": 84, "600 K": 130, "900 K": 150}, "with_a_coefficient_of_at_least_100_microvolt_per_K": {"highest_power_factor_over_relaxation_time_1e10_W_per_m_K2_s": {"300 K": 4.0}, "doping_at_that_power_factor_per_cm3": {"300 K": 8e+19}, "seebeck_coefficient_at_that_power_factor_microvolt_per_K": {"300 K": 101}}, "gap_of_these_bands_eV": 2.03}, "ground_state": {"method": "r²SCAN+rVV10", "program": "dft", "energy_above_hull_meV_per_atom": 17, "magnetic_order": "none"}, "notes_on_the_results": {"notes": ["The bands are r²SCAN's, corrected by a fit to HSE06's own levels at 36 k-points. Near the edges the fit misses a point that is left out of it by about 2 meV, on average.", "The bands have a gap of 2.03 eV, against a gap of 1.68 eV in r²SCAN with spin–orbit coupling.", "Within 0.3 eV of their top, the valence bands have maxima at Γ (one valley) and at Γ (one valley, 0.10 eV lower).", "The sums count the calculated bands' states within 1.2 eV of the band edges, with BoltzTraP2's limit on the Fermi function's argument (fd._FD_XMAX) set to 60. For the second set, our script finds the mean squared velocity at each energy in bins of 0.005 meV, on up to eight randomly shifted k-meshes.", "BoltzTraP2 interpolated the bands from 710 k-points that symmetry leaves distinct, and misses further points near the edges by about 1 meV. The crystal's lattice planes lie up to 11.1 Å apart, so each k-point near a band edge was put on a line of 16 across the zone, at right angles to those planes. As a check, the sums were repeated with lines of half as many, and with a Fourier series that is smoother from one line to the next, each time with other random shifts. That changes the given tables of Seebeck coefficients and conductivities by 2% or less, with a coefficient's size taken as at least 86 μV/K and at most 500.", "The undoped values hang on the gap, and the coefficient above all on the assumption that electrons and holes have the same relaxation time. At 900 K the two sets disagree even in its sign, so the bands alone don't settle it. At 900 K they hold only for a perfect crystal, since a real one's defects can outnumber so few carriers. At 300 and 600 K so few carriers cross the gap that they aren't given.", "The highest power factor is sought among the dopings of 10¹⁷ to 10²¹ per cm³ that give the coefficient the carriers' own sign, and leave the Fermi level within 0.5 eV of the gap. At 300 K its coefficient is under 100 μV/K in size, so the carriers' own conduction of heat would leave a poor thermoelectric."]}, "run_times": {"this_property": ["r²SCAN single point, 2 runs (10 atoms): 10 s (25 k-points) and 24 s (120 k-points) on 4 vCPUs (AMD EPYC).", "r²SCAN single point with band energies, 2 runs (10 atoms, 25 k-points): 14 s (bands at 13 k-points) and 24 s (bands at 52 k-points) on 4 vCPUs (AMD EPYC).", "r²SCAN+SOC single point with band energies, 5 runs (10 atoms, 25 k-points): from 7 s (bands at 6 k-points) to 30 s (bands at 99 k-points) on 16 vCPUs, summing to 1.8 min.", "Gaussian-process model of a hybrid's correction to the bands, 3 runs: 1 s each on 4 vCPUs (AMD EPYC), summing to 3 s.", "HSE06+SOC single point with band energies, 2 runs (10 atoms, 15 k-points, light settings): 76 s (bands at 12 k-points) and 81 s (bands at 18 k-points) on 16 vCPUs (AMD EPYC).", "r²SCAN+SOC single point with band energies, 5 runs (10 atoms, 25 k-points, bands at 96 k-points): 35 to 69 s each on 16 vCPUs (Intel Xeon), summing to 4.1 min.", "BoltzTraP2, band interpolation and Boltzmann transport, 3 runs (10 atoms, 9 bands): from 12 s (378 irreducible k-points) to 17 s (710 irreducible k-points) on 4 vCPUs (Intel Xeon), summing to 43 s.", "BoltzTraP2, band interpolation and search for valleys (10 atoms, 9 bands, 236 irreducible k-points): 3 s on 4 vCPUs (Intel Xeon).", "Together these used 2.4 vCPU-hours."]}}